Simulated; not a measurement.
{"formula": "Bi2OS2", "space_group": "Ibam", "property": "band gap", "method": {"name": "HSE06, without phonons or spin–orbit coupling, but for the values that name the coupling", "program": "dft", "known_error": "In our tests on 56 compounds of Tl, Pb or Bi, HSE06 without spin–orbit coupling missed the measured gap by 0.5 eV on average, and was usually too wide."}, "notes": ["HSE06's band edges were sought on its k-mesh, at points where the ground state's bands lie at or near their edges, and where its own levels pointed to a narrower gap. So a place that symmetry doesn't fix is usually taken from those bands, and is only rough.", "The change that spin–orbit coupling makes to the gap is from HSE06 made self-consistent with it.", "In our tests on 16 gaps under 4 eV, HSE06 with the coupling was 0.2 eV narrower than measured on average, and it can be 1 eV narrower in an ionic crystal.", "Coordinates of k are in the reciprocal axes of the conventional cell."], "caution": "The crystal's structure or ground state is in some doubt; see the notes after the results.", "structure": {"cell": {"a": 6.828, "b": 11.128, "c": 5.698}, "sites": [["Bi", "8j", 0.2225, 0.0954, 0], ["O", "4a", 0, 0, 0.25], ["S", "8j", 0.1516, 0.3691, 0]], "relaxed_in": "r²SCAN+rVV10", "starting_structure": "a calculated one from the Alexandria database"}, "values": {"band_gap_eV": 1.92, "gap_type": "indirect", "valence_top_at": "near k = (0, 0, 0.61)", "conduction_bottom_at": "near k = (0.45, 0, 0)", "least_direct_gap_eV": 2.26, "least_direct_gap_at": "near k = (0.45, 0, 0)", "band_gap_with_spin_orbit_eV": 1.39, "least_direct_gap_with_spin_orbit_eV": 1.63}, "measured": ["Measured on Bi2OS2 (tetragonal layered, CeOBiS2 type, P4/nmm): band gap 0.99 eV (powder, diffuse reflectance).", "Measured on Bi2S2O (P4/nmm): optical gap 0.99 eV (from a Tauc plot that assumes a direct transition, at an unstated temperature, by diffuse reflectance, on a powder)."], "ground_state": {"method": "r²SCAN+rVV10", "program": "dft", "energy_above_hull_meV_per_atom": 78, "band_gap_eV": 1.52, "band_gap_with_spin_orbit_eV": 1.07, "magnetic_order": "none"}, "notes_on_the_results": {"notes": ["The remaining notes are on the crystal's structure and ground state.", "The crystal lies 78 meV per atom above another structure of this formula, one from the Materials Project in space group P4/nmm."]}, "run_times": {"this_property": ["HSE06 single point with band energies, 2 runs (10 atoms): 14 s (3×3×3 k-mesh, bands at 3 k-points) and 21 s (48 k-points, bands at 7 k-points) on 16 vCPUs (AMD EPYC).", "HSE06+SOC single point with band energies (10 atoms, 3×3×3 k-mesh, bands at 3 k-points): 1.9 min on 16 vCPUs (AMD EPYC).", "Together these used 39 vCPU-minutes."]}}